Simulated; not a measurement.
{"fragment": "CH3CHCH2", "formula": "C3H6", "face": "Mo(110)", "about": "Part of a network of reactions for the thermal atomic layer deposition of Mo on itself. The slab was cut from the crystal at rev-vdW-DF2's lattice (a = 3.149 Å), and is 6.7 Å thick, with its lowest 50% of atoms held. In rev-vdW-DF2's tests of this slab with Cl, CO and an adatom, a finer k-mesh than the energies' moved an energy of adsorption by up to 0.03 eV (1.5%), a wider cell (where the site was the same) by 0.02 eV (0.8%), and more held layers by 0.02 eV (0.9%), where the percentages are of those energies' mean size. ", "method": "Plane-wave PAW DFT. rev-vdW-DF2 made the structures and vibrations, from starts that learned potentials proposed, and r²SCAN+rVV10, optB88-vdW and RPBE are single points on those structures. optB88-vdW is close kin to rev-vdW-DF2, so their agreement shows little, and RPBE has no dispersion, so it binds large fragments too weakly. A star marks what is adsorbed. Each fragment is alone in its cell on a clean face, where a film that grows is crowded and rough. Energies are electronic, with no zero-point energy unless they say so. The slab is Mo64, with its lowest 32 atoms held, in a cell of 1.12 nm² by 25 Å, with a dipole correction. Its k-mesh is 2×2 shifted for structures and 3×3 for energies, which are extrapolated from a Gaussian smearing of 0.2 eV. Each energy had a search for lower electronic states. rev-vdW-DF2's also tested for a magnet, and the other methods have spin only where it found one. Free molecules and solids were relaxed in rev-vdW-DF2 too, in cells and meshes of their own, and each method has one cutoff for them and the slab. Atoms count as bonded within 1.22 times the sum of their covalent radii plus 0.1 Å, and hollows of different stacking aren't told apart. Wavenumbers are with the slab held still, so by the reduced mass the stretch of a bond to one of its atoms is too low, by up to about half where that atom is much the lighter.", "search": "The learned potential PET-MAD relaxed 48 starts, which were made by docking it at random sites. It then tried 32 changes to the lowest. Another learned potential relaxed 96 more starts. DFT relaxed 5 of the proposed structures.", "known_errors": ["Against 9 binding energies of H, O and small molecules on Ru, Rh and Ir, derived from measurements, the mean absolute error was 0.33 eV (29% of the mean size) in rev-vdW-DF2, 0.49 (43%) in r²SCAN+rVV10, 0.33 (29%) in optB88-vdW and 0.29 (25%) in RPBE. In rev-vdW-DF2, all of them were too strong. RPBE's error is mostly that of NH₃ and two alkanes, which it binds too weakly or not at all. In rev-vdW-DF2, 7 differences between them of over 0.2 eV (0.61 on average) were 25% off, and 100% had the right sign. So rev-vdW-DF2 missed our pass mark (0.2 eV and 25%, with differences under 50% off and 85% right in sign). Trends between faces are barely tested. No measured case had a halogen, a precursor or a large ligand, or was on Mo or a compound.", "A random 75 early fragments were searched again, about three times as hard and from another seed. In rev-vdW-DF2 that found a state over 0.1 eV lower (3% of a mean formation energy) in 6 of them, by at most 0.8 eV. The larger ones among them had had about 50 to 65 starts on PET-MAD, where later ones have 112."], "adsorption_energy_eV": {"reaction": "CH3CHCH2(g) → CH3CHCH2*", "rev-vdW-DF2": -1.74, "r²SCAN+rVV10": -1.98, "optB88-vdW": -1.62, "RPBE": -0.72, "range": "1.26 eV, 83% of their mean size (0.36 eV without RPBE)", "signs": "agree"}, "formation_energy_eV": {"reaction": "3 CH4(g) → CH3CHCH2* + 3 H2(g)", "rev-vdW-DF2": 1.1, "r²SCAN+rVV10": 1.19, "optB88-vdW": 1.18, "RPBE": 2.32, "range": "1.22 eV, 84% of their mean size (0.09 eV without RPBE)", "signs": "agree"}, "desorption": {"about": "Whole, by detailed balance with an ideal gas, assuming that every collision sticks with no barrier, on 15 sites a nm². It may react sooner. The adsorbate's atoms vibrate harmonically on a rigid slab, with imaginary modes and those under 50 cm⁻¹ raised to that, which understates the entropy of what is loosely bound.", "°C": [200, 300, 400], "rev-vdW-DF2_zero_point_change_on_adsorbing_eV": -0.04, "free_energy_of_adsorption_at_10_Pa_eV": {"rev-vdW-DF2": [-0.46, -0.19, 0.08], "r²SCAN+rVV10": [-0.7, -0.43, -0.16], "optB88-vdW": [-0.35, -0.08, 0.19], "RPBE": [0.55, 0.83, 1.1]}, "log10_rate_constant_per_s": {"rev-vdW-DF2": [-0.9, 2.4, 4.6], "r²SCAN+rVV10": [-3.4, 0.3, 2.8], "optB88-vdW": [0.3, 3.4, 5.5], "RPBE": [10.0, 11.3, 12.2], "range": [13.4, 11.0, 9.4], "range_without_RPBE": [3.7, 3.1, 2.7]}}, "in_rev-vdW-DF2": {"bonded": "C to 3 Mo; H to 1 Mo (×2); C to 2 Mo", "bonds_to_the_slab_Å": {"C1–Mo(s)": [2.38, 2.4, 2.47], "H3–Mo(s)": [2.03], "C4–Mo(s)": [2.19, 2.5], "H5–Mo(s)": [2.08]}, "own_bonds_Å": {"C1–H2": 1.11, "C1–H3": 1.16, "C1–C4": 1.51, "C4–H5": 1.15, "C4–C6": 1.52, "C6–H7": 1.1, "C6–H8": 1.1, "C6–H9": 1.1}, "bader_charge_e": -0.77, "bader_charges_e": {"C1": -0.46, "H2": 0.04, "H3": -0.04, "C4": -0.31, "H5": -0.06, "C6": 0.03, "H7": 0.01, "H8": -0.0, "H9": 0.0}, "work_function_eV": {"clean": 4.84, "with_it": 4.39}, "d_band_centre_of_the_bonded_atoms_when_clean_eV": -0.21, "largest_move_of_a_slab_atom_Å": 0.12, "wavenumbers_cm-1": "107 122 198 213 248 340 405 464 637 805 892 962 1010 1039 1084 1121 1280 1348 1389 1419 1430 2352 2438 2902 2909 2968 2996", "poses_and_their_eV_above_it_on_the_structures_mesh": [["C to 3 Mo; H to 1 Mo (×2); C to 2 Mo", 0.0], ["C to 2 Mo; H to 1 Mo (×3); C to 3 Mo; C to 1 Mo", 0.05], ["C to 2 Mo (×2); H to 1 Mo (×2)", 0.07], ["C to 3 Mo; H to 1 Mo; C to 1 Mo", 0.16], ["C to 2 Mo (×2); H to 1 Mo (×2); C to 1 Mo", 0.28]], "structure_Å": "C1 0.00 0.00 1.78; H2 -0.54 0.64 2.50; H3 -0.45 -1.05 1.97; C4 1.50 -0.06 1.95; H5 1.81 -1.16 2.07; C6 2.13 0.70 3.11; H7 1.81 1.75 3.10; H8 3.23 0.69 3.03; H9 1.85 0.26 4.08; Mo(s) 1.33 1.03 0.06; Mo(s) -0.50 -1.50 -0.01; Mo(s) -1.37 1.11 0.05; Mo(s) 2.34 -1.49 0.08"}, "run_times": ["a search for a fragment's poses with the learned potential PET-MAD (73 atoms): 109 s on 16 vCPUs (AMD EPYC).", "relaxations with a learned potential, and not DFT (73 atoms): 21 s on one shared H100.", "rev-vdW-DF2 relaxation of a slab, 6 runs (64 to 73 atoms): 29 to 93 s each on 16 vCPUs (AMD EPYC).", "rev-vdW-DF2 single point on a slab, with a search for lower electronic states, 4 runs (64 to 73 atoms): 20 to 351 s each on 16 vCPUs (AMD EPYC).", "r²SCAN+rVV10 single point on a slab, with a search for lower electronic states, 2 runs (64 to 73 atoms): 135 to 166 s each on 16 vCPUs (AMD EPYC).", "optB88-vdW single point on a slab, with a search for lower electronic states, 2 runs (64 to 73 atoms): 41 to 60 s each on 16 vCPUs (AMD EPYC).", "RPBE single point on a slab, with a search for lower electronic states, 2 runs (64 to 73 atoms): 34 to 45 s each on 16 vCPUs (AMD EPYC).", "rev-vdW-DF2 force constants of an adsorbate by finite differences in the DFT code, 2 runs (73 atoms): 302 to 387 s each on 16 vCPUs (AMD EPYC)."]}